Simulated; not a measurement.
{"material": "amorphous Lu₀.₈Ti₀.₂O₁.₆ on Si", "family": "amorphous insulators on silicon, germanium and other cubic channels", "design": {"channel": "Si", "host": "Lu", "guest": "Ti", "share": 0.2, "nitrogen": 0}, "what": "one periodic stack of amorphous Lu₀.₈Ti₀.₂O₁.₆ and Si(001), with two interfaces", "formula": "Lu36Ti9O88Si88", "method": "A stack is periodic, with two abrupt interfaces on Si(001), and has no native oxide, interlayer, hydrogen or fixed charge. The insulator has just enough extra anions to take the electrons of the faces' cut bonds. The insulator was melted and quenched between the faces by the learned potential PET-MAD, with every mass set to 25 u, under restraints that keep the channel whole, its back bonds free of anions, the anions apart and the film unpolarised. Then r²SCAN relaxed it for up to about eight steps at one k-point, with the channel's inner planes held, and lined up the two sides by the potentials at their atoms. The insulator's edges are medians over 6 cells of the glass alone, which PET-MAD quenched and r²SCAN relaxed. They are from PBE0 with 1/ε∞ of exact exchange, in one snapshot of PET-MAD's zero-point and 300 K vibrations. The channel's edges are HSE06's at r²SCAN's lattice, with the valence edge raised as spin–orbit coupling raises r²SCAN's. The code is our DFT code, but for the channel's lattice and spin–orbit shift and the glass's ε∞, which are VASP's.", "check_against_measurements": {"summary": "This method failed its check, against internal photoemission from one group on 12 channels and photoemission from seven groups on silicon. Between channels, a change in the insulator's conduction edge over the channel's valence edge was 0.68 eV off (root mean square), where 0.5 was allowed and predicting no change gives 0.70. A change of insulator was 0.69 eV off for electrons, against 0.64, and 0.87 for holes, against 0.92. Without silica, both were about twice as far off as predicting no change. Against internal photoemission, the conduction edges of insulators other than silica lay 0.5 eV too low on silicon, on average, and 0.5 eV too high on germanium. Barriers for holes were 0.7 eV too high on average, and Al₂O₃'s and HfO₂'s on silicon 0.9 to 2.3 eV too high. Nine of the alloy channels weren't compared, SiGe among them. The channel's gap, which the barrier for electrons subtracts, is unchecked, as are the density, the permittivity and the bonds.", "properties": {}}, "caveats": ["The potential feels no long-range field, and it sets where the ions near the interface end up, and so the interface's dipole. Melting eight pairs again in r²SCAN moved their mean barriers by up to 0.7 eV, and the standard errors leave that out.", "A stack has a gap if r²SCAN gives it over 0.3 eV at its one k-point. The others are averaged in, and the mean is unsound if they are the majority.", "By our own rule, a cell is partly crystallised if its cations' strongest Bragg peak is over half a perfect crystal's. Glassy ones have 0.15 to 0.4 of it, and some lie between.", "The hybrid's gaps of these glasses can miss those of real films by about 2 eV either way. Silica's is 9.9 eV against a measured 8.9 (Afanas'ev and Stesmans, 2000)."], "against_photoemission": "This very pair wasn't compared. In the check's Lu₂O₃ on Si, the insulator's conduction edge over the channel's valence edge is 0.32 eV below one group's measured value, and the barrier for holes is 0.57 eV above what follows from that group's gap of the insulator. This design may miss by another amount.", "this_stack": {"electron_barrier_ev": 2.2, "hole_barrier_ev": 2.253, "r2scan_gap_at_one_k_point_ev": 0.155}, "mean_of_all_stacks": {"electron_barrier_ev": 1.556, "hole_barrier_ev": 2.899, "percent_with_a_gap": 90.0}, "partly_crystallised": false, "strongest_bragg_peak_of_the_cations": 0.225, "mean_atom_of_the_channel_faces": {"bonds_to_insulator_anions": 1.875, "bonds_to_insulator_cations": 0.0, "bonds_along_the_face": 0.125, "share_with_under_four_bonds": 0.0}, "largest_force_left_ev_angstrom": 0.588, "quench_ps": 13.8, "structure_from_learned_potential": {"lattice_angstrom": [[10.88, 0.0, 0.0], [0.0, 10.88, 0.0], [0.0, 0.0, 30.572]], "sites_fractional": [["Si", 0.0017, 0.0212, 0.4434], ["Si", 0.2254, 0.2188, 0.4383], ["Si", 0.0174, 0.5196, 0.4492], ["Si", 0.214, 0.7389, 0.4509], ["Si", 0.5088, 0.0195, 0.4459], ["Si", 0.7118, 0.2358, 0.4438], ["Si", 0.5147, 0.5255, 0.4489], ["Si", 0.7321, 0.7246, 0.449], ["Si", 0.1213, 0.3777, 0.4025], ["Si", 0.3723, 0.1172, 0.3963], ["Si", 0.1103, 0.8714, 0.4017], ["Si", 0.3654, 0.6311, 0.4062], ["Si", 0.6116, 0.3808, 0.4007], ["Si", 0.8659, 0.1346, 0.4004], ["Si", 0.6246, 0.8728, 0.4052], ["Si", 0.8716, 0.6197, 0.4022], ["Si", 0.9971, 0.2539, 0.3563], ["Si", 0.243, 0.9906, 0.3556], ["Si", 0.9934, 0.7453, 0.3562], ["Si", 0.2516, 0.5011, 0.3581], ["Si", 0.4965, 0.2501, 0.3551], ["Si", 0.7475, 0.9976, 0.3576], ["Si", 0.4959, 0.751, 0.3589], ["Si", 0.7484, 0.496, 0.3566], ["Si", 0.125, 0.125, 0.3114], ["Si", 0.375, 0.375, 0.3114], ["Si", 0.125, 0.625, 0.3114], ["Si", 0.375, 0.875, 0.3114], ["Si", 0.625, 0.125, 0.3114], ["Si", 0.875, 0.375, 0.3114], ["Si", 0.625, 0.625, 0.3114], ["Si", 0.875, 0.875, 0.3114], ["Si", 0.0, 0.0, 0.2669], ["Si", 0.25, 0.25, 0.2669], ["Si", 0.0, 0.5, 0.2669], ["Si", 0.25, 0.75, 0.2669], ["Si", 0.5, 0.0, 0.2669], ["Si", 0.75, 0.25, 0.2669], ["Si", 0.5, 0.5, 0.2669], ["Si", 0.75, 0.75, 0.2669], ["Si", 0.125, 0.375, 0.2224], ["Si", 0.375, 0.125, 0.2224], ["Si", 0.125, 0.875, 0.2224], ["Si", 0.375, 0.625, 0.2224], ["Si", 0.625, 0.375, 0.2224], ["Si", 0.875, 0.125, 0.2224], ["Si", 0.625, 0.875, 0.2224], ["Si", 0.875, 0.625, 0.2224], ["Si", 0.0, 0.25, 0.1779], ["Si", 0.25, 0.0, 0.1779], ["Si", 0.0, 0.75, 0.1779], ["Si", 0.25, 0.5, 0.1779], ["Si", 0.5, 0.25, 0.1779], ["Si", 0.75, 0.0, 0.1779], ["Si", 0.5, 0.75, 0.1779], ["Si", 0.75, 0.5, 0.1779], ["Si", 0.125, 0.125, 0.1334], ["Si", 0.375, 0.375, 0.1334], ["Si", 0.125, 0.625, 0.1334], ["Si", 0.375, 0.875, 0.1334], ["Si", 0.625, 0.125, 0.1334], ["Si", 0.875, 0.375, 0.1334], ["Si", 0.625, 0.625, 0.1334], ["Si", 0.875, 0.875, 0.1334], ["Si", 0.0036, 0.9967, 0.0918], ["Si", 0.2565, 0.2477, 0.088], ["Si", 0.9994, 0.4982, 0.0862], ["Si", 0.25, 0.7524, 0.0884], ["Si", 0.4975, 0.004, 0.0874], ["Si", 0.7509, 0.2529, 0.0871], ["Si", 0.5024, 0.4989, 0.089], ["Si", 0.7573, 0.7427, 0.0902], ["Si", 0.1304, 0.3706, 0.044], ["Si", 0.381, 0.1318, 0.0378], ["Si", 0.134, 0.8894, 0.0446], ["Si", 0.375, 0.624, 0.0463], ["Si", 0.6318, 0.3852, 0.041], ["Si", 0.8826, 0.1202, 0.0483], ["Si", 0.6334, 0.8738, 0.0508], ["Si", 0.8761, 0.6246, 0.0394], ["Si", 0.0379, 0.2066, 0.0049], ["Si", 0.2128, 0.0491, 0.9953], ["Si", 0.988, 0.7825, 0.0037], ["Si", 0.2697, 0.4838, 0.9996], ["Si", 0.4918, 0.2882, 0.9935], ["Si", 0.7712, 0.9788, 0.0051], ["Si", 0.5165, 0.7446, 0.0072], ["Si", 0.7195, 0.5353, 0.9905], ["Lu", 0.486, 0.0565, 0.698], ["Lu", 0.5705, 0.5345, 0.5711], ["Lu", 0.5438, 0.093, 0.8102], ["O", 0.2836, 0.2446, 0.4861], ["O", 0.904, 0.7267, 0.6644], ["O", 0.271, 0.9363, 0.5737], ["O", 0.3934, 0.4118, 0.7634], ["O", 0.7558, 0.7611, 0.742], ["O", 0.562, 0.0905, 0.6068], ["O", 0.697, 0.6694, 0.8341], ["O", 0.3708, 0.7114, 0.8884], ["O", 0.6615, 0.9865, 0.6793], ["O", 0.1512, 0.8807, 0.6854], ["Lu", 0.2027, 0.6239, 0.8945], ["Lu", 0.3414, 0.3702, 0.535], ["Lu", 0.2633, 0.2645, 0.7345], ["Lu", 0.7437, 0.8674, 0.8421], ["O", 0.4731, 0.4745, 0.4957], ["O", 0.6229, 0.6253, 0.4607], ["O", 0.9894, 0.0065, 0.8913], ["Ti", 0.5242, 0.6772, 0.8574], ["O", 0.4182, 0.8854, 0.7274], ["Lu", 0.7305, 0.3022, 0.7106], ["O", 0.9383, 0.9592, 0.711], ["Lu", 0.0893, 0.3981, 0.8286], ["O", 0.7774, 0.2619, 0.8993], ["O", 0.1495, 0.6163, 0.7013], ["O", 0.5032, 0.4815, 0.6326], ["Lu", 0.5918, 0.1682, 0.5379], ["O", 0.7127, 0.0667, 0.8491], ["O", 0.8905, 0.9301, 0.7984], ["O", 0.9651, 0.5566, 0.8247], ["O", 0.693, 0.1595, 0.7634], ["O", 0.7748, 0.1427, 0.5662], ["Lu", 0.3354, 0.7396, 0.5581], ["Lu", 0.7665, 0.9686, 0.7425], ["Ti", 0.6512, 0.3907, 0.8919], ["O", 0.0517, 0.1602, 0.5486], ["O", 0.6118, 0.1272, 0.4606], ["O", 0.9194, 0.6033, 0.7373], ["O", 0.5278, 0.5088, 0.88], ["Lu", 0.0349, 0.0391, 0.8229], ["O", 0.3748, 0.3801, 0.9888], ["O", 0.6313, 0.6999, 0.6729], ["O", 0.4542, 0.665, 0.8042], ["O", 0.052, 0.7506, 0.9575], ["Lu", 0.7951, 0.5489, 0.7867], ["O", 0.8122, 0.1861, 0.6629], ["O", 0.3367, 0.1162, 0.653], ["O", 0.8565, 0.3606, 0.7629], ["O", 0.658, 0.5222, 0.7356], ["Lu", 0.9188, 0.6567, 0.5351], ["Ti", 0.903, 0.491, 0.616], ["O", 0.2609, 0.8093, 0.4946], ["O", 0.4412, 0.895, 0.6395], ["O", 0.6143, 0.6426, 0.9873], ["O", 0.9353, 0.998, 0.4889], ["O", 0.4518, 0.8333, 0.9732], ["O", 0.5739, 0.2807, 0.8492], ["O", 0.8808, 0.8833, 0.9892], ["O", 0.7794, 0.5656, 0.5782], ["O", 0.0026, 0.4384, 0.8981], ["Lu", 0.0086, 0.445, 0.7143], ["O", 0.403, 0.6389, 0.7176], ["O", 0.5268, 0.7281, 0.573], ["O", 0.401, 0.118, 0.7593], ["O", 0.9625, 0.4682, 0.4959], ["O", 0.1098, 0.6326, 0.4674], ["O", 0.5699, 0.8323, 0.8785], ["Lu", 0.93, 0.0008, 0.5584], ["Lu", 0.3148, 0.7751, 0.6802], ["Ti", 0.0688, 0.0376, 0.6901], ["O", 0.0998, 0.2079, 0.6894], ["O", 0.9424, 0.2586, 0.9681], ["Lu", 0.5543, 0.7458, 0.7488], ["O", 0.2696, 0.273, 0.8359], ["Ti", 0.3819, 0.027, 0.6053], ["O", 0.0928, 0.7693, 0.8728], ["O", 0.914, 0.3456, 0.5882], ["O", 0.2265, 0.995, 0.8402], ["O", 0.7866, 0.9336, 0.607], ["O", 0.238, 0.7159, 0.6194], ["O", 0.755, 0.4411, 0.8488], ["O", 0.3113, 0.3847, 0.6792], ["O", 0.6972, 0.0294, 0.9644], ["O", 0.8205, 0.4757, 0.671], ["O", 0.7446, 0.4962, 0.9395], ["Lu", 0.2626, 0.043, 0.5145], ["O", 0.0492, 0.4215, 0.6479], ["O", 0.2586, 0.0102, 0.9462], ["Lu", 0.0261, 0.769, 0.7306], ["Ti", 0.9951, 0.8493, 0.908], ["O", 0.4491, 0.9992, 0.4939], ["Lu", 0.4302, 0.295, 0.6284], ["Lu", 0.6374, 0.1205, 0.91], ["O", 0.9755, 0.2272, 0.8401], ["Lu", 0.2693, 0.1348, 0.8838], ["O", 0.5446, 0.2637, 0.6879], ["Lu", 0.6222, 0.8272, 0.6231], ["Lu", 0.2783, 0.9451, 0.775], ["Lu", 0.2164, 0.5125, 0.6286], ["Lu", 0.0544, 0.7948, 0.6234], ["O", 0.9976, 0.8201, 0.5595], ["O", 0.607, 0.9167, 0.7863], ["O", 0.1267, 0.2326, 0.9143], ["O", 0.5529, 0.2774, 0.9449], ["Lu", 0.0757, 0.2378, 0.6171], ["O", 0.0234, 0.5976, 0.5946], ["O", 0.1362, 0.0593, 0.7551], ["Ti", 0.7313, 0.0826, 0.6272], ["O", 0.3794, 0.145, 0.5598], ["O", 0.7996, 0.7553, 0.494], ["O", 0.1296, 0.1053, 0.4552], ["Ti", 0.9731, 0.2751, 0.9086], ["Lu", 0.2619, 0.5866, 0.7646], ["Lu", 0.869, 0.583, 0.8829], ["O", 0.0363, 0.0297, 0.6283], ["O", 0.243, 0.3317, 0.5957], ["Lu", 0.9129, 0.2845, 0.5255], ["O", 0.327, 0.547, 0.5637], ["O", 0.8483, 0.7786, 0.8953], ["Lu", 0.408, 0.4033, 0.8304], ["O", 0.245, 0.5226, 0.8373], ["O", 0.5235, 0.3339, 0.5636], ["O", 0.4596, 0.0664, 0.8814], ["O", 0.2197, 0.5436, 0.9564], ["O", 0.1434, 0.4054, 0.7615], ["Lu", 0.4041, 0.8885, 0.9117], ["Ti", 0.782, 0.6473, 0.6941], ["Lu", 0.4882, 0.4709, 0.7026], ["O", 0.186, 0.7715, 0.7709], ["O", 0.74, 0.2846, 0.4931], ["Lu", 0.7862, 0.2478, 0.8215]]}, "structure_after_r2scan": {"lattice_angstrom": [[10.88, 0.0, 0.0], [0.0, 10.88, 0.0], [0.0, 0.0, 30.572]], "sites_fractional": [["Si", 0.016, 0.0252, 0.448], ["Si", 0.2287, 0.2379, 0.4413], ["Si", 0.0167, 0.5199, 0.4486], ["Si", 0.2278, 0.7293, 0.452], ["Si", 0.5021, 0.0318, 0.4471], ["Si", 0.7207, 0.23, 0.4461], ["Si", 0.5264, 0.5094, 0.4438], ["Si", 0.7326, 0.7182, 0.4503], ["Si", 0.1181, 0.3804, 0.4005], ["Si", 0.374, 0.133, 0.3969], ["Si", 0.1235, 0.8738, 0.4042], ["Si", 0.3728, 0.624, 0.4041], ["Si", 0.6302, 0.3735, 0.397], ["Si", 0.8706, 0.1254, 0.4019], ["Si", 0.6217, 0.8754, 0.4079], ["Si", 0.874, 0.623, 0.4012], ["Si", 0.9953, 0.2506, 0.3569], ["Si", 0.2486, 0.997, 0.3573], ["Si", 0.9998, 0.7511, 0.3578], ["Si", 0.2517, 0.5009, 0.3573], ["Si", 0.5012, 0.2531, 0.3543], ["Si", 0.7465, 0.9948, 0.3588], ["Si", 0.4986, 0.7522, 0.3597], ["Si", 0.7548, 0.5001, 0.3553], ["Si", 0.125, 0.125, 0.3114], ["Si", 0.375, 0.375, 0.3114], ["Si", 0.125, 0.625, 0.3114], ["Si", 0.375, 0.875, 0.3114], ["Si", 0.625, 0.125, 0.3114], ["Si", 0.875, 0.375, 0.3114], ["Si", 0.625, 0.625, 0.3114], ["Si", 0.875, 0.875, 0.3114], ["Si", 0.0, 0.0, 0.2669], ["Si", 0.25, 0.25, 0.2669], ["Si", 0.0, 0.5, 0.2669], ["Si", 0.25, 0.75, 0.2669], ["Si", 0.5, 0.0, 0.2669], ["Si", 0.75, 0.25, 0.2669], ["Si", 0.5, 0.5, 0.2669], ["Si", 0.75, 0.75, 0.2669], ["Si", 0.125, 0.375, 0.2224], ["Si", 0.375, 0.125, 0.2224], ["Si", 0.125, 0.875, 0.2224], ["Si", 0.375, 0.625, 0.2224], ["Si", 0.625, 0.375, 0.2224], ["Si", 0.875, 0.125, 0.2224], ["Si", 0.625, 0.875, 0.2224], ["Si", 0.875, 0.625, 0.2224], ["Si", 0.0, 0.25, 0.1779], ["Si", 0.25, 0.0, 0.1779], ["Si", 0.0, 0.75, 0.1779], ["Si", 0.25, 0.5, 0.1779], ["Si", 0.5, 0.25, 0.1779], ["Si", 0.75, 0.0, 0.1779], ["Si", 0.5, 0.75, 0.1779], ["Si", 0.75, 0.5, 0.1779], ["Si", 0.125, 0.125, 0.1334], ["Si", 0.375, 0.375, 0.1334], ["Si", 0.125, 0.625, 0.1334], ["Si", 0.375, 0.875, 0.1334], ["Si", 0.625, 0.125, 0.1334], ["Si", 0.875, 0.375, 0.1334], ["Si", 0.625, 0.625, 0.1334], ["Si", 0.875, 0.875, 0.1334], ["Si", 0.0069, 0.9905, 0.0908], ["Si", 0.2546, 0.254, 0.0878], ["Si", 0.0016, 0.4966, 0.0868], ["Si", 0.25, 0.7507, 0.0876], ["Si", 0.4995, 0.0045, 0.0875], ["Si", 0.7509, 0.2499, 0.0875], ["Si", 0.4987, 0.5008, 0.0896], ["Si", 0.7534, 0.7462, 0.0916], ["Si", 0.1318, 0.3778, 0.0407], ["Si", 0.382, 0.1365, 0.0399], ["Si", 0.1339, 0.8802, 0.0401], ["Si", 0.3735, 0.6235, 0.0446], ["Si", 0.6254, 0.383, 0.0432], ["Si", 0.8844, 0.1166, 0.0489], ["Si", 0.6329, 0.8737, 0.0493], ["Si", 0.87, 0.6226, 0.0438], ["Si", 0.0418, 0.2034, 0.0076], ["Si", 0.2182, 0.053, 0.9988], ["Si", 0.9831, 0.7617, 0.0023], ["Si", 0.2696, 0.4946, 0.9932], ["Si", 0.486, 0.2949, 0.9937], ["Si", 0.7778, 0.9738, 0.0051], ["Si", 0.5129, 0.7456, 0.0063], ["Si", 0.713, 0.536, 0.9979], ["Lu", 0.4821, 0.0688, 0.7031], ["Lu", 0.593, 0.5765, 0.591], ["Lu", 0.5464, 0.1241, 0.8136], ["O", 0.2696, 0.2805, 0.4897], ["O", 0.9296, 0.6811, 0.6619], ["O", 0.3028, 0.9638, 0.5748], ["O", 0.405, 0.4281, 0.7696], ["O", 0.7197, 0.8041, 0.718], ["O", 0.5856, 0.1246, 0.6086], ["O", 0.6758, 0.7107, 0.821], ["O", 0.3633, 0.742, 0.8834], ["O", 0.6659, 0.0291, 0.6835], ["O", 0.1507, 0.8904, 0.6894], ["Lu", 0.1887, 0.6656, 0.8904], ["Lu", 0.3766, 0.395, 0.5378], ["Lu", 0.2669, 0.2901, 0.7411], ["Lu", 0.7458, 0.8922, 0.8468], ["O", 0.4867, 0.4163, 0.4807], ["O", 0.6233, 0.6164, 0.4594], ["O", 0.8931, 0.9957, 0.8926], ["Ti", 0.5255, 0.6949, 0.8616], ["O", 0.421, 0.9043, 0.7339], ["Lu", 0.7632, 0.3226, 0.7152], ["O", 0.932, 0.9751, 0.7104], ["Lu", 0.0964, 0.4083, 0.8331], ["O", 0.7855, 0.2746, 0.9005], ["O", 0.186, 0.6318, 0.7019], ["O", 0.4676, 0.5146, 0.6406], ["Lu", 0.6212, 0.2099, 0.5437], ["O", 0.7134, 0.092, 0.8479], ["O", 0.8941, 0.9179, 0.7992], ["O", 0.9911, 0.5824, 0.8442], ["O", 0.7057, 0.185, 0.7662], ["O", 0.8034, 0.1649, 0.5704], ["Lu", 0.3685, 0.7651, 0.5612], ["Lu", 0.7666, 0.9959, 0.7456], ["Ti", 0.6566, 0.4095, 0.897], ["O", 0.0827, 0.1691, 0.5523], ["O", 0.6114, 0.1321, 0.4642], ["O", 0.9223, 0.6641, 0.7479], ["O", 0.5379, 0.5357, 0.8872], ["Lu", 0.0463, 0.0303, 0.8426], ["O", 0.3688, 0.3835, 0.9816], ["O", 0.6728, 0.6566, 0.652], ["O", 0.4494, 0.6553, 0.8102], ["O", 0.0091, 0.7014, 0.9536], ["Lu", 0.8218, 0.5815, 0.8004], ["O", 0.8432, 0.2026, 0.6681], ["O", 0.3585, 0.1401, 0.6506], ["O", 0.8645, 0.3998, 0.774], ["O", 0.6795, 0.5614, 0.7394], ["Lu", 0.9351, 0.6573, 0.5388], ["Ti", 0.9335, 0.5082, 0.6229], ["O", 0.2781, 0.778, 0.4973], ["O", 0.4595, 0.9222, 0.6474], ["O", 0.612, 0.6431, 0.9873], ["O", 0.9576, 0.0032, 0.4948], ["O", 0.4455, 0.8285, 0.9712], ["O", 0.5822, 0.3131, 0.8512], ["O", 0.8888, 0.878, 0.9841], ["O", 0.8128, 0.5641, 0.5815], ["O", 0.0251, 0.4066, 0.903], ["Lu", 0.0285, 0.5156, 0.7173], ["O", 0.427, 0.6617, 0.7226], ["O", 0.557, 0.7729, 0.5826], ["O", 0.3951, 0.1394, 0.7629], ["O", 0.9696, 0.4723, 0.4961], ["O", 0.1148, 0.6299, 0.4619], ["O", 0.5769, 0.8459, 0.8836], ["Lu", 0.9476, 0.0098, 0.5668], ["Lu", 0.3234, 0.7927, 0.6864], ["Ti", 0.0686, 0.0428, 0.6873], ["O", 0.1333, 0.1961, 0.6959], ["O", 0.951, 0.2433, 0.9679], ["Lu", 0.5645, 0.7606, 0.7616], ["O", 0.2741, 0.3027, 0.8448], ["Ti", 0.4175, 0.0471, 0.6065], ["O", 0.0843, 0.8418, 0.884], ["O", 0.9555, 0.3591, 0.5943], ["O", 0.2536, 0.0133, 0.8509], ["O", 0.8, 0.9556, 0.6151], ["O", 0.2674, 0.7288, 0.6213], ["O", 0.7688, 0.4757, 0.8599], ["O", 0.3319, 0.383, 0.687], ["O", 0.7026, 0.0242, 0.9645], ["O", 0.8481, 0.4769, 0.6799], ["O", 0.7513, 0.4892, 0.9487], ["Lu", 0.2606, 0.0938, 0.524], ["O", 0.0811, 0.4349, 0.6574], ["O", 0.28, 0.0328, 0.9507], ["Lu", 0.0282, 0.8369, 0.753], ["Ti", 0.946, 0.8551, 0.9158], ["O", 0.4138, 0.0053, 0.4873], ["Lu", 0.4571, 0.3138, 0.6328], ["Lu", 0.6531, 0.1309, 0.9128], ["O", 0.9772, 0.2266, 0.8398], ["Lu", 0.2878, 0.1632, 0.8918], ["O", 0.5822, 0.3049, 0.6884], ["Lu", 0.6475, 0.8483, 0.6402], ["Lu", 0.2879, 0.962, 0.7852], ["Lu", 0.2554, 0.5267, 0.6389], ["Lu", 0.0715, 0.7768, 0.6289], ["O", 0.9973, 0.8238, 0.5679], ["O", 0.6102, 0.9453, 0.789], ["O", 0.0991, 0.1522, 0.9065], ["O", 0.5575, 0.2828, 0.9466], ["Lu", 0.1122, 0.2596, 0.6242], ["O", 0.0589, 0.5969, 0.5941], ["O", 0.1141, 0.0229, 0.7724], ["Ti", 0.7502, 0.1084, 0.6336], ["O", 0.4126, 0.1773, 0.5581], ["O", 0.8099, 0.7424, 0.4935], ["O", 0.1372, 0.119, 0.4553], ["Ti", 0.9674, 0.2523, 0.9083], ["Lu", 0.2778, 0.6062, 0.7698], ["Lu", 0.9024, 0.5649, 0.9062], ["O", 0.05, 0.0493, 0.6283], ["O", 0.2705, 0.3605, 0.5981], ["Lu", 0.9348, 0.2916, 0.533], ["O", 0.4039, 0.5771, 0.5558], ["O", 0.8378, 0.7528, 0.8915], ["Lu", 0.414, 0.4369, 0.8373], ["O", 0.2435, 0.5444, 0.8404], ["O", 0.5609, 0.3741, 0.5718], ["O", 0.4755, 0.0882, 0.883], ["O", 0.2277, 0.5614, 0.9493], ["O", 0.1456, 0.4342, 0.765], ["Lu", 0.4068, 0.9111, 0.9118], ["Ti", 0.7831, 0.6502, 0.6972], ["Lu", 0.5043, 0.4852, 0.7108], ["O", 0.2034, 0.7842, 0.7796], ["O", 0.7651, 0.2831, 0.4928], ["Lu", 0.7935, 0.2722, 0.8242]]}, "definitions": "The barrier for holes is the channel's valence edge less the insulator's, and that for electrons is the insulator's conduction edge less the channel's. By our own rule, the glass's valence edge passes over one filled level for every 20 anions, which in oxides usually puts it 0.2 to 0.7 eV under the highest, and with nitrogen can put it further. Its conduction edge passes over up to as many empty levels that are spread over fewer than ten atoms.", "run_times": ["r²SCAN and HSE06 on the channel's crystal in our DFT code (8 atoms): 26 s on 16 vCPUs (Intel Xeon).", "melt, quench and vibrations of the glass with PET-MAD, 6 runs (104 atoms): 2,195 to 2,573 s each on 4 vCPUs (AMD EPYC).", "r²SCAN relaxation of the glass in our DFT code, 6 runs (104 atoms): 209 to 984 s each on 16 vCPUs (AMD EPYC, Intel Xeon).", "levels of the glass in our DFT code, once with HSE06 and twice with dielectric-dependent PBE0, 6 runs (104 atoms): 580 to 1,068 s each on 16 vCPUs (AMD EPYC, Intel Xeon).", "melt and quench of the insulator on the channel with PET-MAD, 10 runs (221 atoms): 484 to 1,333 s each on 16 vCPUs (AMD EPYC, Intel Xeon).", "r²SCAN relaxation of the stack in our DFT code, 10 runs (221 atoms): 164 to 284 s each on 16 vCPUs (AMD EPYC)."]}